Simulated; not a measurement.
{"formula": "CsK2Yb(PO4)2", "space_group": "P-3m1", "property": "relaxed structure and formation energy", "method": {"name": "r²SCAN", "program": "dft", "known_error": "On oxides and halides in our tests, it missed measured formation enthalpies by 0.07 eV per atom and volumes by 1% on average."}, "notes": ["The values with spin–orbit coupling rest on a further run, with no atom moved and the spins started along c. All the others leave it out.", "The hull is built from a list of measured and predicted phases of these elements, in the same method. Most of those were relaxed by a learned potential and then loosely by DFT, which in a few left the potential's cell as it was.", "A label such as O1 counts that element's sites, in the structure's order.", "Our list of phases has no other structure of this formula, so none was compared.", "r²SCAN binds trivalent Yb too weakly, by about 0.6 eV for each Yb atom beyond its usual error, and divalent YbCl₂ by 0.4, in our tests against measurement. It also puts Yb's filled 4f levels too high, which narrows the gap of a compound of divalent Yb or closes it.", "Beside the open 4f shell of trivalent Ce, Eu or Yb, the gap in r²SCAN usually opens at the 4f levels, and was 4 to 8 times too narrow in our tests on five oxides.", "With spin–orbit coupling a gap in r²SCAN is usually too narrow, so it needn't be nearer the real one than the gap without.", "r²SCAN can choose the wrong magnetic order, or give one to a crystal that really has none."], "caution": "Some of these results are doubtful; see the notes after them.", "structure": {"cell": {"a": 5.64, "c": 7.903}, "sites": [["Cs", "1a", 0, 0, 0], ["K", "2d", "1/3", "2/3", 0.2579], ["Yb", "1b", 0, 0, 0.5], ["P", "2d", "1/3", "2/3", 0.7296], ["O", "2d", "1/3", "2/3", 0.9209], ["O", "6i", 0.1845, 0.8155, 0.6607]], "relaxed_in": "r²SCAN", "before_relaxation": {"source": "a measured one from the Crystallography Open Database", "space_group": "P-3m1", "cell": {"a": 5.62, "c": 7.998}, "sites": [["Cs", "1a", 0, 0, 0], ["K", "2d", "1/3", "2/3", 0.2487], ["Yb", "1b", 0, 0, 0.5], ["P", "2d", "1/3", "2/3", 0.7264], ["O", "2d", "1/3", "2/3", 0.915], ["O", "6i", 0.1842, 0.8158, 0.6602]]}}, "values": {"formation_energy_eV_per_atom": -2.737, "energy_above_hull_meV_per_atom": 0, "cohesive_energy_eV_per_atom": 5.16, "band_gap_eV": 0.91, "gap_is_direct": false, "least_direct_gap_eV": 0.99, "density_g_per_cm3": 4.38, "volume_Å3_per_atom": 15.55, "magnetic_order": "ferromagnetic", "kind_of_order_is_decided_in_this_method": false, "net_moment_μB_per_formula_unit": 1.0, "formation_energy_with_spin_orbit_eV_per_atom": -2.745, "band_gap_with_spin_orbit_eV": 0.75, "dimensions_of_bonding": 3, "is_polar": false, "nearest_neighbours_Å": {"P–O": 1.51, "Yb–O": 2.21, "K–O": 2.66, "Cs–O": 3.23}, "neighbours": {"Cs": "12 O (6 at 3.23 and 6 at 3.32 Å)", "K": "7 O (1 at 2.66 and 6 at 2.90 Å) [6 more O at 3.50 to 3.55 Å]", "Yb": "6 O at 2.21 Å [YbO₆ octahedron]", "P": "4 O (1 at 1.51 and 3 at 1.55 Å)", "O1": "1 P at 1.51 Å, 1 K at 2.66 Å and 3 Cs at 3.32 Å", "O2": "1 P at 1.55 Å, 1 Yb at 2.21 Å, 2 K at 2.90 Å and 1 Cs at 3.23 Å"}, "shortest_distances_of_other_pairs_Å": {"K–Yb": 3.78, "Cs–K": 3.84, "Cs–Yb": 3.95}, "lowest_mixture_of_other_formulas": [{"formula": "K3Yb(PO4)2", "space_group": "P2_1/m", "share_of_atoms": 0.667, "formation_energy_eV_per_atom": -2.733, "structure_is_by_analogy": true}, {"formula": "Cs3PO4", "space_group": "Pnma", "share_of_atoms": 0.191, "formation_energy_eV_per_atom": -2.348, "structure_is_from": "the Materials Project"}, {"formula": "YbPO4", "space_group": "I4_1/amd", "share_of_atoms": 0.143, "formation_energy_eV_per_atom": -3.079, "structure_is_from": "the Materials Project"}], "energy_above_that_mixture_meV_per_atom": -27}, "measured": ["Measured at an unlisted temperature: a = 5.620 Å and c = 7.998 Å (Rghioui et al., Acta Crystallographica C, 2002; COD 2012800). The relaxed volume is 0.5% smaller. In the measured cell, the relaxed fractional coordinates put every atom within 0.08 Å of its measured place.", "Measured: volume 15.63 Å³/atom (293 K, diffraction)."], "notes_on_the_results": {"notes": ["DFT reaches this structure both by itself and after a learned potential has taken the relaxation's first steps. No distortion of lower symmetry was looked for, except any that an order of spins or orbitals brings, so the crystal may be unstable against one.", "Another state ties with parallel spins, which are shown by convention.", "The lowest orders that were compared lie within 1 meV per magnetic atom of each other, so in this method the crystal would order only below about 10 K, if at all, unless other pairs of spins couple more strongly.", "Through its 6 O, Yb shares corners with 6 P. Through its 4 O, P shares corners with 3 Yb. That count leaves out Cs and K.", "The formation energy is relative to bcc Cs, bcc K, fcc Yb, black P (measured enthalpies usually start from red P or else from white P, which lies higher) and O₂ molecules.", "The magnetic order is undecided, since the lowest states are too close to rank with confidence.", "The gap depends on the order: in r²SCAN and on the same k-points, another state, with opposed spins and no net moment, has a gap that is 0.07 eV wider.", "The band gap is indirect, from L to A. Both edges of the gap belong to the minority spin. The least direct gap within one spin lies at L."]}, "run_times": {"relaxation_and_ground_state": ["r²SCAN single point, 5 runs (14 atoms): from 11 s (100 k-points, light settings) to 41 s (100 k-points, spin-polarised, light settings) on 4 vCPUs, summing to 2.0 min.", "r²SCAN single point, 7 runs (spin-polarised): from 9 s (28 atoms, 50 k-points, light settings) to 67 s (28 atoms, 120 k-points) on 16 vCPUs (AMD EPYC), summing to 3.1 min.", "r²SCAN relaxation, 2 runs (14 atoms, spin-polarised): 31 s (48 k-points, 6 steps) and 65 s (100 k-points, 9 steps) on 16 vCPUs (AMD EPYC).", "r²SCAN single point with band energies, 2 runs (14 atoms, 240 k-points, spin-polarised): 19 s (bands at 50 k-points) and 26 s (bands at 106 k-points) on 16 vCPUs (AMD EPYC).", "r²SCAN single point with band energies (14 atoms, 72 k-points, bands at 14 k-points, spin-polarised): 24 s on 4 vCPUs (AMD EPYC).", "r²SCAN+SOC single point with band energies, 2 runs (14 atoms, 72 k-points): 60 s (bands at 14 k-points) and 2.6 min (with a search for the band edges over many further k-points) on 16 vCPUs (AMD EPYC).", "Together these used 2.6 vCPU-hours."]}}